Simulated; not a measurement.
{"formula": "SnB4O7", "space_group": "Pmn2_1", "property": "point defect", "of": {"defect": "Co on Sn's site"}, "method": {"name": "r²SCAN supercell at one k-point, searched from several starting structures in PBEsol, corrected for its size, and set against HSE06's band edges", "program": "VASP 6.6.1, with our DFT code for the band edges and the permittivity, and pydefect 0.10.1 for the correction", "known_error": "Twenty-nine levels of Ti to Cu, nearly all in tetrahedral semiconductors, were 0.2 eV from measured ones on average, but both in gaps of over 3.5 eV were 0.8 too high; formation energies were 0.5 eV off for Schottky and Frenkel pairs, nearly all in halides, and a like calculation of neutral oxygen vacancies was 0.8 eV off."}, "notes": ["Charges from +3 to −3 were calculated, in a supercell of 120 atoms whose images lie 9.6 Å apart. There, at one mean-value k-point, away from Γ, VASP relaxed 41 defect structures with PBEsol, and then, with r²SCAN, the best at each charge that the defect held. A relaxation stops, often at its first step in the second functional, once it is predicted to gain under 4 meV more in the first or 8 meV in the second, and that gain is counted. One that runs out of steps may have up to 50 meV left. The size correction (after Kumagai and Oba) uses a static permittivity of 13 to 27 by axis.", "The band edges are HSE06's, by our DFT code, 4.8 eV apart. Aligned by the mean electrostatic potential, HSE06's valence-band top lies 0.54 eV below r²SCAN's, and its conduction-band bottom 0.20 eV above r²SCAN's, whose gap is 4.05 eV with the supercell's settings. These values leave out spin–orbit coupling, which narrows the ground state's gap by 0.05 eV. Unless it is said below, a deep level stays put while those edges move, so its depth changes by that edge's shift.", "The remaining notes are on the crystal's structure and ground state.", "The measured crystal that matches it was made under high pressure, and may be only metastable at normal pressure.", "The gap in r²SCAN is typically 20 to 30% too narrow, by our tests."], "caution": "Some of these results are doubtful; see the notes after them.", "structure": {"cell": {"a": 10.872, "b": 4.451, "c": 4.237}, "sites": [["Sn", "2a", 0, 0.1705, 0], ["B", "4b", 0.1227, 0.6721, 0.445], ["B", "4b", 0.2489, 0.8238, 0.9143], ["O", "2a", 0, 0.768, 0.3361], ["O", "4b", 0.1382, 0.7273, 0.7744], ["O", "4b", 0.143, 0.3591, 0.3645], ["O", "4b", 0.2189, 0.8713, 0.2684]], "relaxed_in": "r²SCAN", "starting_structure": "a measured one from the Crystallography Open Database"}, "values": {"stable_charges": null, "transition_levels": null, "formation_energy_with_fermi_level_at_valence_band_top_eV": null, "formation_energy_with_fermi_level_in_mid_gap_eV": null}, "ground_state": {"method": "r²SCAN", "program": "our DFT code", "energy_above_hull_meV_per_atom": 0, "magnetic_order": "none"}, "notes_on_the_results": {"notes": ["The defect's levels aren't settled, since at a charge of −3 a run didn't finish or didn't settle.", "The study goes on without counting those runs of the defect, so none of the numbers below is settled. As the Fermi level rises through the gap, the defect's charge goes from 0 to −1, then −2, then −3. (0/−1) lies 2.89 eV above the valence-band top and 1.90 eV below the conduction-band bottom. (−1/−2) lies 4.65 eV above the valence-band top and 0.14 eV below the conduction-band bottom. (−2/−3) lies 4.69 eV above the valence-band top and 0.10 eV below the conduction-band bottom.", "At a charge of 0, with three unpaired electrons and 93% of the atoms' spin on one Co, it has 5 O at 1.96 to 2.71 Å, where Sn had 5 O at 2.29 to 2.66 Å, and lies 0.5 Å off the site. At a charge of −1, with two unpaired electrons and 97% of the atoms' spin on one Co, it has 5 O at 2.11 to 2.68 Å, where Sn had 5 O at 2.29 to 2.66 Å, and lies 0.3 Å off the site. At a charge of −2, with one unpaired electron and 79% of the atoms' spin on one Co, it has 3 O at 1.93 to 2.03 Å, where Sn had 5 O at 2.29 to 2.66 Å (of which 2 O are now 3.59 Å away), and lies 1.5 Å off the site. At a charge of −3, it has 3 O at 1.90 to 2.04 Å, 2 B at 1.97 Å and 1 Sn at 2.30 Å, where Sn had 5 O at 2.29 to 2.66 Å (of which 2 O are now 3.96 Å away), and lies 2.0 Å off the site.", "Formation energy, not settled: 0.92 eV with the Fermi level in mid-gap (0.92 eV at the valence-band top and −1.23 eV at the conduction-band bottom), under the conditions of growth that favour the defect most, with chemical potentials, counted from the elements at 0 K, of 0.00 eV for Co and −0.31 eV for Sn, in equilibrium with elemental Co, solid B₂O₃ from the Materials Project and solid CoSn(BO₃)₂ from OQMD. Where the energy is below zero, the defect would form until it had moved the Fermi level.", "At a charge of −1 the defect can capture a hole from the valence-band top, which frees 2.89 eV. Its luminescence isn't settled, since its levels aren't, so these numbers are only for information. The atoms then move, by 2.6 amu^½ Å in mass-weighted distance, and give 1.02 eV to phonons, so the emission peaks at 1.87 eV. Of that relaxation, 0.44 eV is the correction for the cell's size, mostly for the ions' polarisation beyond it. The motion and its forces are only those within the cell. By the forces that set off that motion, the phonons' mean energy is 90 meV, and so the Huang–Rhys factor is 11. That makes the band 0.71 eV wide at half its height in the cold, and 0.74 eV at 300 K. The two states' parabolas cross 0.85 eV up, which is the classical barrier to capture without light. Any error in HSE06's gap passes into these energies.", "At a charge of +1, −1 and −3 at least one starting structure didn't settle, or rearranged the whole cell, and is left out. Where Co has a partly filled d or f shell, its levels are less sure, since r²SCAN misplaces such a shell. That near the conduction-band bottom, and at so high a charge, (−1/−2) and (−2/−3) may not lie in the gap at all, given the error of the correction for the cell's size.", "At a charge of −3 it has moved so far that it is really an interstitial beside a vacancy. Only the nearest neighbours are listed, so longer bonds may be left out."]}, "run_times": {"this_property": ["Our DFT code, r²SCAN single point (24 atoms, 60 k-points): 15 s on 4 vCPUs (AMD EPYC).", "Our DFT code, HSE06 single point with band energies (24 atoms, 36 k-points, bands at 1 k-point): 51 s on 16 vCPUs (AMD EPYC).", "Our DFT code, r²SCAN single point with band energies (24 atoms, 147 k-points, bands at 4 k-points): 25 s on 4 vCPUs (AMD EPYC).", "Our DFT code, r²SCAN DFPT Γ-point phonons, permittivity and Born charges with their ground state (24 atoms, 60 k-points, further k-points of its own for the field's response): 56 s on 16 vCPUs (AMD EPYC).", "pydefect, finite-size charge corrections, 37 runs: 2 to 5 s each on 4 vCPUs, summing to 1.7 min.", "Its runs, timed or not, include those on the perfect crystal, and any on an element, but not those behind its hull of competing phases."]}}